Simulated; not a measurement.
{"formula": "La2Pd2SbAs", "space_group": "P-6m2", "property": "Mössbauer parameters", "of": {"nucleus": "121Sb"}, "method": {"name": "r²SCAN", "program": "dft", "known_error": "In our tests its isomer shifts missed 16 measured ones by 0.5 mm/s on average, and its quadrupole couplings missed 83 measured ones of various elements, three of them Sb's, by 10% in the median."}, "notes": ["The parameters are for atoms at rest. Velocities are for the γ ray of 37.13 keV. The coupling is eQVzz, for the ground level's tabulated quadrupole moment Q of −543 mb (Stone, IAEA, INDC(NDS)-0833, 2021).", "The isomer shift is against InSb, from the density at the nucleus by a straight line that is fitted to the measured shifts of 16 sites. In our tests that line put InSb itself at +0.47 mm/s, and not at zero. How well it ranks similar crystals hasn't been tested.", "Spin–orbit coupling is left out, which can move the gradients at and beside Sb. In our tests it moved some heavy elements' by next to nothing, and Bi's in Bi₂Se₃ by over half."], "structure": {"cell": {"a": 4.52, "c": 8.157}, "sites": [["La", "2g", 0, 0, 0.2398], ["Pd", "1c", "1/3", "2/3", 0], ["Pd", "1f", "2/3", "1/3", 0.5], ["Sb", "1d", "1/3", "2/3", 0.5], ["As", "1e", "2/3", "1/3", 0]], "relaxed_in": "r²SCAN", "starting_structure": "a calculated one from the Open Quantum Materials Database"}, "values": {"sites": {"Sb": {"isomer_shift_mm_per_s": 2.12, "quadrupole_coupling_mm_per_s": 2.66, "Vzz_1e21_V_per_m2": -6.07, "asymmetry": 0, "Vzz_axis": "along c"}}}, "ground_state": {"method": "r²SCAN", "program": "dft", "energy_above_hull_meV_per_atom": 19, "magnetic_order": "none"}, "notes_on_the_results": {"notes": ["By Löwdin's projections, Sb's valence shell holds 1.48 s and 3.84 p electrons, of which the p orbital along the axis of Vzz holds 1.35 electrons, and the two across it 1.25 each on average. These counts move charge from anions to cations, so they compare only between sites with like neighbours, and to about 0.03 electron. In our tests an imbalance of under 0.2 electron followed the gradient poorly. In a few test crystals an s electron was worth about −19 mm/s of shift, and a p electron +1."]}, "run_times": {"this_property": ["r²SCAN single point with electric field gradients, 2 runs (6 atoms): 28 s (1,568 k-points) and 52 s (3,240 k-points) on 4 vCPUs (AMD EPYC).", "r²SCAN single point (6 atoms, 726 k-points): 25 s on 4 vCPUs (AMD EPYC).", "Together these used 7.0 vCPU-minutes."]}}